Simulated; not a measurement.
{"formula": "SrSnSi3O9", "space_group": "P-6c2", "property": "point defect", "of": {"defect": "P on Si's site"}, "method": {"name": "HSE06 supercell at one k-point, with the atoms held where r²SCAN left them after a search in PBEsol, and corrected for its size", "program": "VASP 6.6.1, with our DFT code for the band gap and the permittivities, and pydefect 0.10.1 for the correction"}, "notes": ["Charges from +1 to −1 were calculated, in a supercell of 84 atoms whose images lie 9.9 Å apart. There, at one mean-value k-point, away from Γ, VASP relaxed eleven defect structures with PBEsol, and then, with r²SCAN, the best at each charge that the defect held. A relaxation stops, often at its first step in the second functional, once it is predicted to gain under 4 meV more in the first or 8 meV in the second, and that gain is counted. One that runs out of steps may have up to 50 meV left. The size correction (after Kumagai and Oba) uses a static permittivity of 7.2 to 7.6 by axis.", "VASP then ran HSE06 on three of the defect's structures and on the perfect cell, with the atoms held. Those are the states that were stable in r²SCAN or might become so, and the hybrid hasn't tested any other charge. The valence-band top is the perfect cell's highest level, moved by r²SCAN's step from its k-point to the true top, and the gap of 5.7 eV is HSE06's by our DFT code. These values leave out spin–orbit coupling, which hardly changes the ground state's gap.", "Only the nearest neighbours are listed, so longer bonds may be left out.", "The remaining notes are on the crystal's structure and ground state.", "The gap in r²SCAN is typically 20 to 30% too narrow, by our tests."], "caution": "Some of these results are doubtful; see the notes after them.", "values": {"host_band_gap_eV": 5.73, "stable_charges": null, "transition_levels": [{"charges": "+1/-1", "above_valence_band_eV": null, "below_conduction_band_eV": null}]}, "structure": {"cell": {"a": 6.614, "c": 9.902}, "sites": [["Sr", "2a", 0, 0, 0], ["Sn", "2c", "1/3", "2/3", 0], ["Si", "6k", 0.4379, 0.0497, 0.25], ["O", "6k", 0.4157, 0.2852, 0.25], ["O", "12l", 0.0873, 0.3969, 0.1135]], "relaxed_in": "r²SCAN", "starting_structure": "a guess, made by putting other elements into another crystal's structure, and relaxing or resizing it with learned potentials"}, "ground_state": {"method": "r²SCAN", "program": "our DFT code", "energy_above_hull_meV_per_atom": 0, "magnetic_order": "none"}, "notes_on_the_results": {"notes": ["As the Fermi level rises through the gap, the defect's charge seems to go from +1 to −1. (+1/−1) isn't settled: at a charge of 0, the study in r²SCAN, with self-interaction taken out, traps its electron, and the hybrid binds it less than that study does, and by under 0.6 eV if at all, on a structure from that study. Whatever that state's energy, the charges +1 and −1 cross 4.91 eV above the valence-band top and 0.82 eV below the conduction-band bottom, so the donor level is at least that deep. The charge of −1 may not be stable at all, since the state at a charge of 0 may lie lower.", "Counting from the valence-band top, the study from r²SCAN's energies, in the same gap, has (+1/0) at 4.40 eV; (0/−1) unsettled at 5.45 eV. That study's energy at a charge of 0 isn't plain r²SCAN's, whose self-interaction tends to spread a carrier. The trapped electron's energy is taken from its orbital, as calculated in the same structure without that carrier. Not all of that study's levels are settled.", "At a charge of +1, it has 4 O at 1.52 to 1.56 Å, where Si had 4 O at 1.62 Å. At a charge of −1, it has 4 O at 1.48 to 1.57 Å, where Si had 4 O at 1.62 Å, and lies 0.3 Å off the site, and one O atom has moved 0.8 Å off its site.", "With self-interaction taken out, the study in r²SCAN traps an electron 1.33 eV from the conduction-band bottom, at a charge of 0. Methods can differ by half an eV or more on such a carrier, even on one structure.", "These further numbers aren't settled. A state at a charge of 0 isn't counted, since a carrier is bound less than in r²SCAN with its self-interaction taken out. If it is counted, then by HSE06's own states, at +1, 0 and −1, the metastable (+1/0) lies 0.51 eV below the conduction-band bottom.", "HSE06 often makes so wide a gap too narrow, by a few tenths of an eV or, in the widest, by over 2 eV, so levels may lie further from one edge or both than is given, and one just inside the true gap may be missed."], "on_the_method": {"known_error": "Twenty donors' levels were 0.13 eV from measured ones on average, but the eight deeper than 0.1 eV were 0.3 off and the worst 1.2."}}, "run_times": {"this_property": ["Our DFT code, r²SCAN single point (28 atoms, 48 k-points): 28 s on 4 vCPUs (Intel Xeon).", "Our DFT code, HSE06 single point with band energies (28 atoms, 18 k-points, bands at 1 k-point): 35 s on 16 vCPUs (AMD EPYC).", "Our DFT code, r²SCAN single point with band energies (28 atoms, 75 k-points, bands at 4 k-points): 21 s on 4 vCPUs (Intel Xeon).", "Our DFT code, r²SCAN DFPT Γ-point phonons, permittivity and Born charges with their ground state (28 atoms, 48 k-points, further k-points of its own for the field's response): 81 s on 16 vCPUs (AMD EPYC).", "pydefect, finite-size charge corrections, 16 runs: 2 to 4 s each on 4 vCPUs (AMD EPYC), summing to 45 s.", "Its runs, timed or not, include those on the perfect crystal, and the semilocal search for the defect's structures."]}}